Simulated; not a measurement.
{"formula": "HfO2", "space_group": "P2_1/c", "property": "a dopant's or impurity's charge states, levels and formation energy", "of": {"defect": "Sr on Hf's site"}, "series": ["Guests on Hf's site in HfO2 (P2_1/c)", "Sr on Hf's site in different crystals"], "results": {"r²SCAN": {"method": {"name": "r²SCAN supercell at one k-point, searched from several starting structures in PBEsol, corrected for its size, and set against HSE06's band edges, with the energies of the states that are stable or nearly so from a larger supercell of 144 atoms", "program": "VASP 6.6.1 for the supercells and the alignment of the band edges, and our DFT code for the host's permittivities, gap in HSE06 and competing phases, with our own scripts for the search, the relaxations and the size correction", "known_error": "As it's run here, against 16 measured levels of s and p elements on a site (12 in Si or Ge), this method was 0.09 eV off on average, or 7% of the gap (34% at worst), where guessing mid-gap is 31% off. That passed our mark. It gave no value for 2 more. The tests of the method as it's run here weren't blind: the calculation, and our rules for which values count, were refined after results on those cases had been seen, though nothing was fitted to them. Localised holes have come out as much as 0.8 eV too deep, which for Zn in Ga₂O₃ was 108% of the measured depth. Formation energies were checked only for 8 interstitial 3d metals in Si, and were 0.43 eV (16%) from measured ones on average, and mostly too low.", "formation_energies": "They are VASP's, all lowered by 0.02 eV, which is our DFT code's difference from it on single points at a charge of −2, each with its own elements. That is because VASP's PAW files here are lighter."}, "values": {"host_band_gap_in_HSE06_eV": 5.68, "stable_charges": [0, -1, -2], "further_charges_may_be_stable": true, "transition_levels": [{"charges": "0/-1", "above_valence_band_eV": null, "below_conduction_band_eV": null}, {"charges": "-1/-2", "rests_on": "the carrier's orbital in the distorted cell without it, which avoids self-interaction", "above_valence_band_eV": 1.39, "below_conduction_band_eV": 4.29, "kind": "hole localised at the defect"}], "formation_energy_with_fermi_level_at_valence_band_top_eV": {"0": 4.75, "-1": 5.49, "-2": 6.88}, "formation_energy_with_fermi_level_in_mid_gap_eV": 1.19, "growth_for_these_energies": {"favours_the_defect": "most", "chemical_potentials_from_elements_at_0_K_eV": {"Sr": -5.72, "Hf": -9.21}, "in_equilibrium_with": ["O₂ gas at 1000 K and 1 bar", "solid SrHfO₃ from the Materials Project"]}, "unpaired_electrons": {"0": 0, "-1": 1, "-2": 0}, "capture_of_a_carrier": {"charge_before": -1, "captures": "electron", "zero_phonon_line_eV": 4.3, "relaxation_energy_eV": 1.33, "mean_phonon_energy_meV": 64, "huang_rhys_factor": 20.6, "classical_barrier_to_nonradiative_capture_eV": 1.66, "emission_peak_if_radiative_eV": 2.97, "emission_width_at_300_K_eV": 0.75}}, "bader_charges": {"method": "Bader's partition of r²SCAN's density in our DFT code, on VASP's structures and spins, in units of e. They are usually much smaller than formal charges.", "by_the_cell's_charge": {"+2": {"guest": 1.63, "atom_that_it_replaces": 2.73, "nearest_neighbours": [{"element": "O", "count": 8, "mean_charge": -1.12, "in_the_perfect_crystal": -1.36}]}, "0": {"guest": 1.58, "atom_that_it_replaces": 2.73, "nearest_neighbours": [{"element": "O", "count": 7, "mean_charge": -1.19, "in_the_perfect_crystal": -1.37}]}, "−2": {"guest": 1.57, "atom_that_it_replaces": 2.73, "nearest_neighbours": [{"element": "O", "count": 7, "mean_charge": -1.36, "in_the_perfect_crystal": -1.37}]}}}, "second_code": {"method": "Our DFT code repeated the stable states in r²SCAN as single points on VASP's structures and spins, with its own PAW files and its own energies of the elements. It then searched each for a lower electronic state, with the spin free and the atoms held. The structures, the band edges, any change in a larger supercell and any hydrogen-like estimate are taken from the first calculation, so those aren't checked. For a localised carrier only the closed shell at its structure was repeated, since its energy is taken from that.", "levels_above_valence_band": {"(−1/−2)": {"VASP_eV": 1.39, "dft_eV": 1.38, "difference_as_percent_of_the_gap": -0.2}}, "formation_energy_from_the_elements_in_mid_gap": {"VASP_eV": 4.7, "dft_eV": 4.69, "difference_as_percent": -0.4}, "search_by_charge": {"+2": "It found no state more than 0.05 eV lower.", "0": "It found no state more than 0.05 eV lower.", "−2": "It found no state more than 0.05 eV lower."}}}, "HSE06": {"method": {"name": "HSE06 supercell at one k-point, with the atoms relaxed from where r²SCAN left them after a search in PBEsol, and corrected for its size, with r²SCAN's changes of energy in a larger supercell of 144 atoms", "program": "Our DFT code, after the semilocal runs in VASP 6.6.1, with our own scripts for the search, the relaxations and the size correction", "known_error": "As it's run here, against 18 measured levels of s and p elements on a site (13 in Si or Ge), this method was 0.08 eV off on average, or 9% of the gap (36% at worst), and mostly too high, where guessing mid-gap is 32% off. That passed our mark. The tests of the method as it's run here weren't blind: the calculation, and our rules for which values count, were refined after results on those cases had been seen, though nothing was fitted to them. It usually binds a localised hole less deeply than the study in r²SCAN does."}, "values": {"host_band_gap_eV": 5.72, "stable_charges": [0, -2], "further_charges_may_be_stable": true, "transition_levels": [{"charges": "0/-2", "above_valence_band_eV": 1.25, "below_conduction_band_eV": 4.48}]}}, "DD-RSH-CAM": {"method": {"name": "DD-RSH-CAM supercell at one k-point, with the atoms relaxed from where r²SCAN left them after a search in PBEsol, and corrected for its size, with r²SCAN's changes of energy in a larger supercell of 144 atoms", "program": "Our DFT code, after the semilocal runs in VASP 6.6.1, with our own scripts for the search, the relaxations and the size correction", "known_error": "As it's run here, against 16 measured levels of s and p elements on a site (13 in Si or Ge), this method was 0.10 eV off on average, or 10% of the gap (42% at worst), and mostly too high, where guessing mid-gap is 31% off. That passed our mark. It gave no value for 2 more. The tests of the method as it's run here weren't blind: the calculation, and our rules for which values count, were refined after results on those cases had been seen, though nothing was fitted to them. Localised holes have come out over 1 eV too deep, which for Li in MgO is over 150% of the measured depth."}, "values": {"host_band_gap_eV": 6.84, "stable_charges": [1, 0, -2], "further_charges_may_be_stable": true, "transition_levels": [{"charges": "+1/0", "above_valence_band_eV": 1.4, "below_conduction_band_eV": 5.44}, {"charges": "0/-2", "above_valence_band_eV": 1.97, "below_conduction_band_eV": 4.87}]}}}, "agreement": "The functionals r²SCAN, HSE06 and DD-RSH-CAM agree that this defect can turn negative (an acceptor level), but not on whether it can also turn positive (a donor level): in r²SCAN it is stable at a charge of 0, −1 and −2; in HSE06 at 0 and −2; in DD-RSH-CAM at +1, 0 and −2. A level counts here however deep it is, and needn't dope the crystal. In r²SCAN and HSE06 a state at a disputed charge isn't counted, so that difference may not be real. Further charges may be stable in each. The one level that can be compared is (0/−2): HSE06 and DD-RSH-CAM put it 22% and 29% of the way up their gaps, and differ by 7% of the gap. Levels that aren't settled in r²SCAN are left out of this comparison, and may differ more. These results aren't independent: the hybrids start from r²SCAN's structures and spins, or from each other's, and try no other charge, and r²SCAN takes HSE06's band edges.", "formation_energy_from_the_elements_in_mid_gap": {"about": "The guest comes from its element at 0 K, and any atom that it replaces returns to its own, so no compound limits their chemical potentials. The Fermi level is in the middle of HSE06's gap, and each method has its own lowest charge there. The elements have r²SCAN's structures and magnetic orders in each method, but for weak moments and moves worth under 0.05 eV, and any change that r²SCAN found in a larger supercell is added in each. Unless it's noted otherwise, the r²SCAN and rev-vdW-DF2 values are VASP's, shifted by our DFT code's difference from it on single points in r²SCAN. The HSE06 value comes from the same code and supercells as its levels, with no dispersion forces. The rev-vdW-DF2 value comes from single points in VASP on r²SCAN's structures and spins, at each charge within 0.5 eV of the lowest in r²SCAN. HSE06's and rev-vdW-DF2's formation energies haven't been checked against measurements. HSE06's value rests on elemental Hf, and a hybrid is poorly suited to a metal with partly filled d bands.", "r²SCAN": {"program": "VASP, shifted towards our DFT code", "charge": -2, "energy_eV": 4.69}, "HSE06": {"program": "our DFT code", "charge": -2, "energy_eV": 4.87, "by_charge_with_fermi_level_at_valence_band_top_eV": {"0": 8.1, "−2": 10.6}}, "rev-vdW-DF2": {"program": "VASP, shifted towards our DFT code", "charge": -2, "energy_eV": 4.33}, "agreement": {"on_the_sign": "they agree", "spread_eV": 0.54, "spread_as_percent_of_the_mean_size": 12}}, "explaining_quantities": {"about": "These are for the first supercell, and the charges that came out stable, except those whose energy is only an estimate. Each functional relaxes from the last one's structure, and stops once it's predicted to gain under 8 meV more (16 in r²SCAN, after its first step), so distances may be a few hundredths of an Å off its own minimum, or still the last one's. One k-point can split bonds that should be equal, by as much as 6% for a soft centre in a narrow gap, and so a splitting of that size doesn't show a real distortion. A guest's move off its site may be false too. Orbitals are Kohn–Sham ones at the supercell's one k-point, which misses the band edges, and count from that functional's own valence-band top with no correction for the cell's charge, so they aren't transition levels. The nearest atoms needn't all be bonded.", "host_band_edges_on_r²SCAN's_structure_with_the_mean_potentials_aligned": {"r²SCAN": {"valence_band_top_eV": 0.0, "conduction_band_bottom_eV": 4.55}, "HSE06": {"valence_band_top_eV": -0.7, "conduction_band_bottom_eV": 4.98}}, "host_static_permittivity_in_r²SCAN_principal_values": [14.6, 18.2, 20.1], "r²SCAN": {"moments_and_shares": "within VASP's atomic spheres", "nearest_atoms_of_the_replaced_atom_Å": {"O": [2.04, 2.05, 2.13, 2.14, 2.16, 2.24, 2.25]}, "by_charge": {"+2": {"is_settled": false, "nearest_atoms_Å": {"O": [2.3, 2.31, 2.42, 2.43, 2.48, 2.54, 2.76, 2.8]}, "guest_off_its_site_Å": 0.77, "largest_move_of_a_host_atom_Å": 1.13, "the_cell's_moment_μB": 0, "highest_filled_orbital": {"eV": -0.04, "percent_on_the_guest": 0}, "lowest_empty_orbital": {"eV": 3.4, "percent_on_the_guest": 4}}, "0": {"nearest_atoms_Å": {"O": [2.28, 2.29, 2.4, 2.4, 2.4, 2.43, 2.48]}, "guest_off_its_site_Å": 0.19, "largest_move_of_a_host_atom_Å": 1.49, "the_cell's_moment_μB": 0, "highest_filled_orbital": {"eV": -0.07, "percent_on_the_guest": 1}, "lowest_empty_orbital": {"eV": 3.89, "percent_on_the_guest": 0}}, "-1": {"nearest_atoms_Å": {"O": [2.27, 2.32, 2.34, 2.4, 2.42, 2.47, 2.48]}, "guest_off_its_site_Å": 0.16, "largest_move_of_a_host_atom_Å": 0.47, "percent_of_the_trapped_carrier_on_the_guest": 5}, "-2": {"no_atom_moved_in_this_functional": true, "nearest_atoms_Å": {"O": [2.26, 2.27, 2.32, 2.41, 2.42, 2.44, 2.46]}, "guest_off_its_site_Å": 0.1, "largest_move_of_a_host_atom_Å": 0.27, "the_cell's_moment_μB": 0, "highest_filled_orbital": {"eV": 0.01, "percent_on_the_guest": 0}, "lowest_empty_orbital": {"eV": 4.86, "percent_on_the_guest": 0}}}}, "HSE06": {"moments_and_shares": "Hirshfeld's and Voronoi's, in our DFT code", "nearest_atoms_of_the_replaced_atom_Å": {"O": [2.04, 2.05, 2.13, 2.14, 2.16, 2.24, 2.25]}, "by_charge": {"+2": {"is_settled": false, "nearest_atoms_Å": {"O": [2.3, 2.3, 2.42, 2.42, 2.49, 2.52, 2.75, 2.77]}, "guest_off_its_site_Å": 0.77, "largest_move_of_a_host_atom_Å": 1.14, "the_cell's_moment_μB": 0, "highest_filled_orbital": {"eV": -0.02, "percent_on_the_guest": 0}, "lowest_empty_orbital": {"eV": 5.43, "percent_on_the_guest": 2}}, "0": {"nearest_atoms_Å": {"O": [2.26, 2.28, 2.38, 2.39, 2.4, 2.4, 2.48]}, "guest_off_its_site_Å": 0.18, "largest_move_of_a_host_atom_Å": 1.47, "the_cell's_moment_μB": 0, "highest_filled_orbital": {"eV": -0.04, "percent_on_the_guest": 1}, "lowest_empty_orbital": {"eV": 5.61, "percent_on_the_guest": 2}}, "-2": {"nearest_atoms_Å": {"O": [2.26, 2.26, 2.32, 2.4, 2.41, 2.43, 2.45]}, "guest_off_its_site_Å": 0.09, "largest_move_of_a_host_atom_Å": 0.26, "the_cell's_moment_μB": 0, "highest_filled_orbital": {"eV": 0.0, "percent_on_the_guest": 0}, "lowest_empty_orbital": {"eV": 6.03, "percent_on_the_guest": 0}}}}, "DD-RSH-CAM": {"moments_and_shares": "Hirshfeld's and Voronoi's, in our DFT code", "nearest_atoms_of_the_replaced_atom_Å": {"O": [2.05, 2.05, 2.13, 2.14, 2.15, 2.24, 2.25]}, "by_charge": {"+2": {"is_settled": false, "nearest_atoms_Å": {"O": [2.29, 2.3, 2.4, 2.42, 2.51, 2.53, 2.75, 2.79]}, "guest_off_its_site_Å": 0.74, "largest_move_of_a_host_atom_Å": 1.13, "the_cell's_moment_μB": 0, "highest_filled_orbital": {"eV": -0.03, "percent_on_the_guest": 0}, "lowest_empty_orbital": {"eV": 6.7, "percent_on_the_guest": 1}}, "+1": {"nearest_atoms_Å": {"O": [2.24, 2.25, 2.34, 2.38, 2.42, 2.44, 2.52]}, "guest_off_its_site_Å": 0.24, "largest_move_of_a_host_atom_Å": 1.23, "the_cell's_moment_μB": 1, "moment_on_the_guest_μB": 0.02, "highest_filled_orbital": {"eV": -0.09, "percent_on_the_guest": 0}, "lowest_empty_orbital": {"eV": 3.45, "percent_on_the_guest": 3}}, "0": {"nearest_atoms_Å": {"O": [2.26, 2.28, 2.38, 2.39, 2.39, 2.4, 2.47]}, "guest_off_its_site_Å": 0.18, "largest_move_of_a_host_atom_Å": 1.48, "the_cell's_moment_μB": 0, "highest_filled_orbital": {"eV": -0.06, "percent_on_the_guest": 1}, "lowest_empty_orbital": {"eV": 6.77, "percent_on_the_guest": 2}}, "-2": {"nearest_atoms_Å": {"O": [2.26, 2.27, 2.32, 2.4, 2.42, 2.43, 2.45]}, "guest_off_its_site_Å": 0.09, "largest_move_of_a_host_atom_Å": 0.27, "the_cell's_moment_μB": 0, "highest_filled_orbital": {"eV": -0.01, "percent_on_the_guest": 0}, "lowest_empty_orbital": {"eV": 7.14, "percent_on_the_guest": 0}}}}}, "structure": {"host": {"relaxed_in": "r²SCAN", "relaxed_by": "our DFT code", "cell": {"a": 5.113, "b": 5.182, "c": 5.295, "beta": 99.47}, "sites": [["Hf", "4e", 0.2237, 0.0419, 0.2917], ["O", "4e", 0.052, 0.7423, 0.5215], ["O", "4e", 0.4299, 0.1661, 0.6561]], "starting_structure": "a measured one from the Crystallography Open Database"}, "defect_in_r²SCAN": {"supercell_vectors_Å": [[5.978, -5.182, -5.23], [5.978, 5.182, -5.23], [3.385, 0.0, 10.441]], "the_16_nearest_atoms_from_the_guest_by_charge_Å": {"+2, not settled": [["O", -1.38, -1.18, -1.42], ["O", 0.62, 2.15, -0.58], ["O", -1.98, 1.4, 0.12], ["O", 0.19, 1.12, 2.15], ["O", 2.16, -0.94, 0.77], ["O", -1.74, -1.25, 1.36], ["O", -1.87, 1.49, -1.39], ["O", 1.42, -1.32, -2.02], ["Hf", 1.87, 0.17, 2.61], ["O", 0.56, -3.21, -0.58], ["O", 0.69, -1.44, 3.04], ["O", 1.04, 1.16, -3.11], ["Hf", 2.42, -2.47, -0.64], ["O", 2.9, 1.61, 1.2], ["Hf", -0.11, 2.67, -2.36], ["Hf", -2.82, -2.19, -0.3]], "0": [["O", 2.06, -0.89, 0.36], ["O", -0.83, -1.5, -1.51], ["O", -1.27, -1.5, 1.37], ["O", -1.13, 1.3, -1.68], ["O", 1.0, 1.03, 1.93], ["O", 1.04, 2.04, 0.81], ["O", -1.73, 1.33, 1.18], ["Hf", -2.29, -2.45, -0.34], ["Hf", 2.63, -0.35, 2.24], ["Hf", -1.81, -0.3, -2.99], ["Hf", -2.21, 2.73, -0.31], ["Hf", -0.48, 2.38, 2.61], ["O", 1.5, 0.78, -3.15], ["Hf", -2.73, -0.3, 2.3], ["Hf", 0.29, 2.39, -2.68], ["O", 1.22, -1.67, 2.95]], "-1": [["O", 1.11, 1.85, -0.71], ["O", -0.86, -1.51, -1.54], ["O", 2.1, -0.97, 0.4], ["O", 0.72, 0.77, 2.16], ["O", -1.3, -1.58, 1.29], ["O", -1.76, 1.32, 1.12], ["O", -1.31, 1.23, -1.7], ["Hf", 2.39, -0.26, 2.34], ["Hf", -2.33, -2.49, -0.41], ["Hf", 0.36, 2.29, -2.55], ["Hf", -2.72, -0.31, 2.17], ["Hf", -0.5, 2.26, 2.65], ["Hf", -2.27, 2.66, -0.38], ["Hf", -1.87, -0.31, -3.0], ["O", 2.04, -1.83, -2.28], ["O", -3.48, -0.94, 0.27]], "-2": [["O", 1.95, -1.06, 0.41], ["O", 1.19, 1.79, -0.74], ["O", -0.79, -1.54, -1.55], ["O", 0.8, 0.76, 2.14], ["O", -1.25, -1.62, 1.3], ["O", -1.72, 1.31, 1.13], ["O", -1.25, 1.21, -1.74], ["Hf", 2.46, -0.36, 2.23], ["Hf", -2.26, -2.52, -0.42], ["Hf", 0.44, 2.25, -2.57], ["Hf", -2.65, -0.33, 2.19], ["Hf", -2.2, 2.65, -0.39], ["Hf", -0.44, 2.22, 2.65], ["Hf", -1.8, -0.35, -3.02], ["O", -3.4, -0.96, 0.26], ["O", 2.13, -1.86, -2.3]]}}}, "notes": {"on all the methods": ["Charges from +2 to −2 were calculated, in a supercell of 72 atoms whose images lie 9.5 Å apart. There, at one mean-value k-point, away from Γ, VASP relaxed 97 defect structures with PBEsol, and then, with r²SCAN, the best at each charge that the defect held. A relaxation stops, often at its first step in the second functional, once it is predicted to gain under 4 meV more in the first or 8 meV in the second (16 after its first step), and that gain is counted. One that runs out of steps may have up to 50 meV left. The size correction (after Kumagai and Oba) uses a static permittivity of 15 to 20 by axis. Of the structures in PBEsol, 40 began from random distortions, at charges of +2, +1, 0 and −2, and 36 of these came to no usable end. Where PBEsol left other forms near the best there, the lowest few were relaxed in r²SCAN too. Last, two in PBEsol began from the best structure of a nearby charge. That stage found no clearly lower state that is counted.", "This Sr has no valence electron left to give once the defect's charge is −2, so at 0 and +2 the further holes are on the host's atoms.", "Only the nearest neighbours are listed, so longer bonds may be left out.", "Every value leaves out spin–orbit coupling, which in r²SCAN hardly changes the host's gap.", "The host was relaxed with its symmetry kept. On a coarser k-mesh that both codes took, VASP's gap with the supercell's PAW files differs from our DFT code's in HSE06 by −0.087 eV (−1.5%), and in DD-RSH-CAM by −0.165 eV (−2.4%). The conduction-band bottom is set by our DFT code's gap, so depths below it from VASP's cells would change by as much against VASP's own.", "DD-RSH-CAM's share of exact exchange comes from the electronic permittivity in r²SCAN, and wasn't made self-consistent. Fitted to the screening in the random-phase approximation on r²SCAN's bands, its inverse range is 1.51 Å⁻¹.", "The search can still miss a lower structure. In 91 settled defects of a random sample, twelve further random starting structures at each charge that they held lowered the least energy at some Fermi level by over 0.1 eV in 11, in r²SCAN's first supercell. The median of those falls was 0.4 eV (17% of the gap), and the largest 1.9 eV. Counting unstable charges too, 27 of 424 states fell by over 0.1 eV. This record's values include no such further random structures.", "To scale any error here, 0.1 eV is 1.8% of this crystal's gap in HSE06. The tests and other runs of ours that the methods' notes cite mostly used earlier builds of the programs."], "on r²SCAN": ["Aligned by the mean electrostatic potential, HSE06's valence-band top lies 0.70 eV below r²SCAN's, and its conduction-band bottom 0.43 eV above r²SCAN's, whose gap is 4.55 eV with the supercell's settings. Unless it is said below, a deep level stays put while those edges move, so its depth changes by that edge's shift.", "With r²SCAN, VASP also relaxed the states that are stable or nearly so in a larger supercell, of 144 atoms whose images lie 12.4 Å apart, and corrected them likewise. That changed their energies by +0.22 eV at +2, +0.04 eV at 0, −0.03 eV at −1 with the hole trapped and −0.08 eV at −2. The results include those changes, while the structures and the relaxation that follows a capture are the first cell's. Any other charge takes the change of the nearest one that was repeated without a trapped carrier. Counting from the valence-band top, the first cell alone gave (+2/0) unsettled at 0.28 eV; (0/−1) unsettled at 0.80 eV; (−1/−2) at 1.44 eV.", "The level (0/−1) isn't settled, since if the localised hole comes out too deep, it comes out too near the valence band. The crossing (0/−2) doesn't depend on that, and lies 1.06 eV above the valence-band top. At the level (−1/−2) the hole is localised on a pair of O that were 2.43 Å apart. Its energy is taken from the orbital that it empties, in the distorted cell with that orbital filled, since r²SCAN would spread it out, and moves with the valence-band top from r²SCAN to HSE06.", "At a charge of −2, it has 7 O at 2.26 to 2.46 Å, where Hf had 7 O at 2.04 to 2.25 Å. At a charge of 0, it has 7 O at 2.28 to 2.48 Å, where Hf had 7 O at 2.04 to 2.25 Å, and one O atom has moved 1.5 Å off its site, and two O have formed a bond of 1.51 Å. At a charge of +2, it has 8 O at 2.30 to 2.80 Å, where Hf had 7 O at 2.04 to 2.25 Å, and lies 0.8 Å off the site, and 2 O atoms have moved 1.0 to 1.1 Å off their sites, and two O have formed a bond of 1.49 Å. At a charge of −1 the defect has the localised hole. It is shared by two O, which close from 2.43 to 2.12 Å and hold 48% and 32% of its orbital.", "At a charge of −1 the defect can capture an electron from the conduction-band bottom, which frees 4.30 eV. The atoms then move, by 3.3 amu^½ Å in mass-weighted distance, and give 1.33 eV to phonons, so the emission peaks at 2.97 eV. Of that relaxation, 0.26 eV is the correction for the cell's size, mostly for the ions' polarisation beyond it. The motion and its forces are only those within the cell. By the forces that set off that motion, the phonons' mean energy is 64 meV, and so the Huang–Rhys factor is 21. That makes the band 0.69 eV wide at half its height in the cold, and 0.75 eV at 300 K. The two states' parabolas cross 1.7 eV up, which is the classical barrier to capture without light. Any error in HSE06's gap passes into these energies. Stiff modes rule the phonons' mean energy, so the Huang–Rhys factor is a lower bound. In our tests of an earlier version of this method in GaN, emission peaks were 0.15 to 0.9 eV too low, or 4 to 26% of its gap.", "These further numbers aren't settled. A state at a charge of +1 isn't counted, since this method can't put a further, loosely held hole on the same footing as the trapped first one. If it is counted, then by r²SCAN's own states, at +2, +1, 0 and −2, without the trapped one, the metastable (+2/+1) lies 0.45 eV above the valence-band top. A carrier in a wide orbital is counted from its band edge there, and moves with it from r²SCAN to HSE06. The energy of so spread a hole depends on the cell. At its one k-point, the perfect crystal's highest filled level lies 0.07 eV below the valence-band top.", "At a charge of +2, some of the holes are in a bond between the host's own O atoms. In r²SCAN the lowest such bond that we found in the perfect crystal, calculated likewise, has its own level (+2/0) 0.30 eV above the valence-band top. The defect's state in r²SCAN lies 0.21 eV higher than it would with such holes in such bonds far away, so they are taken as the host's, and that method counts no charge from +2 up. By this method a hole also traps itself in the perfect crystal, by 0.40 eV, so no more than the rest of its depth binds it to the defect. Whether a charge more positive than 0 is stable isn't known, since that turns on an energy that this method can't give.", "These numbers aren't settled, and are only for information. With the Fermi level at the valence-band top, the formation energy came out at 4.36 eV at a charge of +2. Counted from the valence-band top, the runs put the level (+2/0) at 0.19 eV and the level (0/−1) at 0.74 eV.", "O₂ is taken as no richer than at 1000 K and 1 bar, and all else is at 0 K. With the Fermi level less than 2.25 eV below the conduction-band bottom its energy is below zero, so it would form until it had pushed the Fermi level back.", "HSE06 often makes so wide a gap too narrow, by a few tenths of an eV or, in the widest, by over 2 eV, so levels may lie further from one edge or both than is given, and one just inside the true gap may be missed. The edges' error also passes into the formation energies of charged states, and of those with a shallow or localised carrier.", "The chemical potentials rest on energies at 0 K in r²SCAN, by our DFT code, of the elements, the host and any competing phases, each relaxed within its symmetry and searched for lower magnetic states in small cells. Those phases were picked from lists of known and predicted crystals by earlier calculations and learned potentials' estimates, so one may have been missed. Unmeasured cells that seem to be only the host with a little of the guest weren't counted.", "Between the charges +2 and 0 this Sr's Bader charge changes by only 0.05 e, so the carriers that make that difference probably lie mostly on the host's atoms.", "Between the charges 0 and −2 this Sr's Bader charge changes by only 0.01 e, so the carriers that make that difference probably lie mostly on the host's atoms."], "on HSE06": ["Our DFT code then relaxed the perfect cell and five of the defect's structures in HSE06, on the same lattice. The perfect cell's atoms hardly moved. The valence-band top and the gap of 5.72 eV are HSE06's by our DFT code for the crystal's own cell, whose atoms were relaxed likewise, but on a k-mesh and with its symmetry kept. That widened the gap by 0.04 eV.", "At a charge of +2, some of the holes are in a bond between the host's own O atoms. In HSE06 the lowest such bond that we found in the perfect crystal, calculated likewise, has its own level (+2/0) 0.48 eV above the valence-band top. The defect's state in HSE06 lies 0.37 eV higher than it would with such holes in such bonds far away, so they are taken as the host's, and that method counts no charge from +2 up. Whether a charge more positive than 0 is stable isn't known.", "At each structure's end our DFT code searched for a lower electronic state, with the net spin free. The atoms were held in that search, so it can miss a state that is lower only once they have moved. For the states that count it found none more than 0.03 eV lower.", "With r²SCAN, VASP also relaxed the states that are stable or nearly so in a larger supercell, of 144 atoms whose images lie 12.4 Å apart, and corrected them likewise. That changed their energies by +0.22 eV at +2, +0.04 eV at 0, −0.03 eV at −1 and −0.08 eV at −2. HSE06 wasn't run in that cell, and its energies at those charges are given the same changes. Any other charge takes the change of the nearest one that was repeated without a trapped carrier. Where its own hole is spread and not trapped, that state takes the change of the one without it.", "As the Fermi level rises through the gap, the defect's charge seems to go from +2 to 0, then −2. (+2/0) isn't settled: at a charge of +1, its electron might trap itself in so polar a crystal, and no distortion that would trap it was calculated. Whatever that state's energy, the charges +2 and 0 cross 0.29 eV above the valence-band top and 5.43 eV below the conduction-band bottom. The charge of 0 may not be stable at all, since the state at a charge of +1 may lie lower. (0/−2) lies 1.25 eV above the valence-band top and 4.48 eV below the conduction-band bottom. It takes more than one electron at once (negative U), and there the charge −1 lies 0.19 eV higher.", "Counting from the valence-band top, the study from r²SCAN's energies, in HSE06's gap of 5.68 eV on r²SCAN's structure, has (+2/0) unsettled at 0.19 eV; (0/−1) unsettled at 0.74 eV; (−1/−2) at 1.39 eV. That study's energy at a charge of −1 isn't plain r²SCAN's, whose self-interaction tends to spread a carrier. The trapped hole's energy is taken from its orbital, as calculated in the same structure without that carrier. Not all of that study's levels are settled.", "At a charge of −2, it has 7 O at 2.26 to 2.45 Å, where Hf had 7 O at 2.04 to 2.24 Å. At a charge of 0, it has 7 O at 2.26 to 2.48 Å, where Hf had 7 O at 2.04 to 2.24 Å, and one O atom has moved 1.5 Å off its site, and two O have formed a bond of 1.44 Å. At a charge of +2, it has 8 O at 2.30 to 2.77 Å, where Hf had 7 O at 2.04 to 2.24 Å, and lies 0.8 Å off the site, and 2 O atoms have moved 1.1 Å off their sites, and two O have formed a bond of 1.44 Å.", "The defect's own relaxation in HSE06 gained 0.08 eV at +2, 0.06 eV at 0, 0.02 eV at −1 and 0.01 eV at −2. With self-interaction taken out, the study in r²SCAN traps a hole 1.39 eV from the valence-band top, at a charge of −1. Methods can differ by half an eV or more on such a carrier, even on one structure.", "The following capture's numbers are only for information, and aren't settled, since one of its two states isn't counted as stable. At a charge of 0 the defect can capture an electron from the conduction-band bottom, which frees 4.28 eV. The atoms then move, by 9.3 amu^½ Å in mass-weighted distance, and give 4.31 eV to phonons, which is more than that, so it gives off no light. Of that relaxation, 0.27 eV is the correction for the cell's size, mostly for the ions' polarisation beyond it. The motion and its forces are only those within the cell. Any error in HSE06's gap passes into these energies. So this capture's relaxation may include a step from one well to another, which one pair of parabolas doesn't describe, and no phonon energy, Huang–Rhys factor, barrier or width is given. This capture is at the level (0/−1), 1.44 eV above the valence-band top and 4.28 eV below the conduction-band bottom. That isn't among the levels above, since the state at a charge of −1 misses being stable by 0.19 eV where it comes nearest. In that state, with one unpaired electron and 90% of the atoms' spin on two O, it has 7 O at 2.25 to 2.47 Å, where Hf had 7 O at 2.04 to 2.24 Å.", "These further numbers aren't settled. A state at a charge of +1 isn't counted, since a carrier is held only weakly or loosely, and a distortion that wasn't calculated might trap it. If it is counted, then by HSE06's own states, at +2, +1, 0, −1 and −2, (+2/+1) lies 0.07 eV inside the valence band, and (+1/0) lies 0.66 eV above the valence-band top.", "HSE06 often makes so wide a gap too narrow, by a few tenths of an eV or, in the widest, by over 2 eV, so levels may lie further from one edge or both than is given, and one just inside the true gap may be missed."], "on DD-RSH-CAM": ["Our DFT code then relaxed the perfect cell and five of the defect's structures in DD-RSH-CAM, on the same lattice. The perfect cell's atoms moved by up to 0.02 Å, which gained 0.04 eV, and the defect's structures were given the same moves beforehand. The valence-band top and the gap of 6.84 eV are DD-RSH-CAM's by our DFT code for the crystal's own cell, whose atoms were relaxed likewise, but on a k-mesh and with its symmetry kept. That widened the gap by 0.09 eV. DD-RSH-CAM's share of exact exchange falls from 100% at short range to 22% at long range, which is the inverse of the crystal's electronic permittivity, and is half way between at 0.3 Å. Where a band edge is made of d levels whose shell isn't full, DD-RSH-CAM's gap can be far too wide: by 1 to 3 eV in the monoxides from MnO to NiO (Liu et al., 2020, J. Phys.: Condens. Matter 32, 015502). In our tests it is 0.7 eV too wide in TiO₂, whose shell is empty, and in LiCoO₂, whose cobalt has no moment, it is 6.5 eV where HSE06 gives 4.2.", "At a charge of +2, some of the holes are in a bond between the host's own O atoms. In DD-RSH-CAM the lowest such bond that we found in the perfect crystal, calculated likewise, has its own level (+2/0) 1.22 eV above the valence-band top. The defect's state in DD-RSH-CAM lies 0.35 eV higher than it would with such holes in such bonds far away, so they are taken as the host's, and that method counts no charge from +2 up. Whether a charge more positive than +1 is stable isn't known.", "At each structure's end our DFT code searched for a lower electronic state, with the net spin free. The atoms were held in that search, so it can miss a state that is lower only once they have moved. For the states that count it found none more than 0.03 eV lower.", "With r²SCAN, VASP also relaxed the states that are stable or nearly so in a larger supercell, of 144 atoms whose images lie 12.4 Å apart, and corrected them likewise. That changed their energies by +0.22 eV at +2, +0.04 eV at 0, −0.03 eV at −1 and −0.08 eV at −2. DD-RSH-CAM wasn't run in that cell, and its energies at those charges are given the same changes. Any other charge takes the change of the nearest one that was repeated without a trapped carrier. Where its own hole is spread and not trapped, that state takes the change of the one without it.", "As the Fermi level rises through the gap, the defect's charge seems to go from +2 to +1, then 0, then −2. (+2/+1) isn't settled, and came out 0.68 eV above the valence-band top and 6.16 eV below the conduction-band bottom. (+1/0) lies 1.40 eV above the valence-band top and 5.44 eV below the conduction-band bottom. (0/−2) lies 1.97 eV above the valence-band top and 4.87 eV below the conduction-band bottom. It takes more than one electron at once (negative U), and there the charge −1 lies 0.11 eV higher.", "Counting from the valence-band top, the study from r²SCAN's energies, in HSE06's gap of 5.7 eV, has (+2/0) unsettled at 0.19 eV; (0/−1) unsettled at 0.74 eV; (−1/−2) at 1.39 eV. That puts (−1/−2) 4.30 eV below HSE06's conduction-band bottom. That study's energy at a charge of −1 isn't plain r²SCAN's, whose self-interaction tends to spread a carrier. The trapped hole's energy is taken from its orbital, as calculated in the same structure without that carrier. Not all of that study's levels are settled.", "At a charge of −2, it has 7 O at 2.26 to 2.45 Å, where Hf had 7 O at 2.04 to 2.25 Å. At a charge of 0, it has 7 O at 2.26 to 2.47 Å, where Hf had 7 O at 2.04 to 2.25 Å, and one O atom has moved 1.5 Å off its site, and two O have formed a bond of 1.43 Å. At a charge of +1, with one unpaired electron and 84% of the atoms' spin on two O, it has 7 O at 2.24 to 2.52 Å, where Hf had 7 O at 2.04 to 2.25 Å, and one O atom has moved 1.2 Å off its site, and two O have formed a bond of 1.30 Å. At a charge of +2, it has 7 O at 2.29 to 2.75 Å, where Hf had 7 O at 2.04 to 2.25 Å, and lies 0.7 Å off the site, and 2 O atoms have moved 1.1 Å off their sites, and two O have formed a bond of 1.42 Å.", "The defect's own relaxation in DD-RSH-CAM gained 0.12 eV at +2, 0.38 eV at +1, 0.07 eV at 0, 0.02 eV at −1 and 0.01 eV at −2. With self-interaction taken out, the study in r²SCAN traps a hole 1.39 eV from the valence-band top, at a charge of −1. Methods can differ by half an eV or more on such a carrier, even on one structure.", "The following capture's numbers are only for information, and aren't settled, since one of its two states isn't counted as stable. At a charge of 0 the defect can capture an electron from the conduction-band bottom, which frees 4.76 eV. The atoms then move, by 9.4 amu^½ Å in mass-weighted distance, and give 4.51 eV to phonons, so the emission peaks at 0.25 eV. Of that relaxation, 0.29 eV is the correction for the cell's size, mostly for the ions' polarisation beyond it. The motion and its forces are only those within the cell. Any error in DD-RSH-CAM's gap passes into these energies. So this capture's relaxation may include a step from one well to another, which one pair of parabolas doesn't describe, and no phonon energy, Huang–Rhys factor, barrier or width is given. This capture is at the level (0/−1), 2.08 eV above the valence-band top and 4.76 eV below the conduction-band bottom. That isn't among the levels above, since the state at a charge of −1 misses being stable by 0.11 eV where it comes nearest. In that state, with one unpaired electron and 90% of the atoms' spin on two O, it has 7 O at 2.26 to 2.47 Å, where Hf had 7 O at 2.04 to 2.25 Å.", "The search can miss holes that are trapped on separate anions, and the hybrid was given a further start for them only where its notes say so, on one choice of atoms. So a state with several holes may lie lower than any here, by some tenths of an eV or more, which would move or add levels on the valence band's side."]}, "run_times": ["HSE06 single point, with a search for lower states, in our DFT code (72 atoms): 380 s on 8 vCPUs (AMD EPYC).", "HSE06 relaxation, with a search for lower states, in our DFT code (72 atoms): 234 s on 8 vCPUs (AMD EPYC).", "HSE06 band edges of the host in our DFT code (12 atoms): 18 s on 16 vCPUs (AMD EPYC).", "HSE06 relaxation of the host's own cell in our DFT code (12 atoms): 77 s on 8 vCPUs (AMD EPYC).", "HSE06 band edges of the host in our DFT code (12 atoms): 34 s on 8 vCPUs (AMD EPYC).", "HSE06 relaxation, with a search for lower states, in our DFT code, 3 runs (72 atoms): 25 to 42 s each on one H200.", "HSE06 relaxation, with a search for lower states, in our DFT code, 2 runs (72 atoms): 23 to 25 s each on one H100.", "DD-RSH-CAM single point, with a search for lower states, in our DFT code (72 atoms): 658 s on 8 vCPUs (AMD EPYC).", "DD-RSH-CAM relaxation, with a search for lower states, in our DFT code (72 atoms): 457 s on 8 vCPUs (AMD EPYC).", "DD-RSH-CAM band edges of the host in our DFT code (12 atoms): 44 s on 16 vCPUs (AMD EPYC).", "DD-RSH-CAM relaxation of the host's own cell in our DFT code (12 atoms): 110 s on 8 vCPUs (AMD EPYC).", "DD-RSH-CAM band edges of the host in our DFT code (12 atoms): 155 s on 8 vCPUs (Intel Xeon).", "DD-RSH-CAM relaxation, with a search for lower states, in our DFT code, 3 runs (72 atoms): 33 to 79 s each on one H100.", "DD-RSH-CAM relaxation, with a search for lower states, in our DFT code, 2 runs (72 atoms): 45 to 46 s each on one H200.", "HSE06 single point, with a search for lower states, in our DFT code (72 atoms): 24 s on one H200.", "DD-RSH-CAM single point, with a search for lower states, in our DFT code (72 atoms): 37 s on one H100.", "HSE06 single point of a reference in our DFT code, 2 runs (1 to 2 atoms): 17 to 61 s each on 8 vCPUs (AMD EPYC).", "r²SCAN single point, with a search for lower states, in our DFT code, 5 runs (72 atoms): 52 to 100 s each on 8 vCPUs (AMD EPYC, Intel Xeon).", "r²SCAN single point of a reference in our DFT code, 2 runs (1 to 2 atoms): 3 to 7 s each on 8 vCPUs (AMD EPYC)."]}